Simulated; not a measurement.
{"formula": "Rh3Sn", "space_group": "I4/mmm", "property": "electric field gradients and quadrupole couplings", "method": {"name": "r²SCAN", "program": "dft", "known_error": "In our tests on 74 crystals, none a known magnet or with a U, 83 quadrupole couplings lay typically 10% from the measured ones, but small ones can be far off, and in four salts with nearly degenerate d orbitals Fe's Mössbauer splittings were mostly 1.6 to 3 times too large."}, "notes": ["The gradients are for atoms at rest. Vzz is the tensor's principal value of largest size. A site's number counts its element's sites in the structure's order.", "Spin–orbit coupling is left out, which can move the gradients at and beside Sn. In our tests it moved some heavy elements' by next to nothing, and Bi's in Bi₂Se₃ by over half.", "The gradients are those of the magnetic state, whose order, uneven filling of the orbitals or slight distortion can give a site a gradient or an asymmetry that the structure's symmetry forbids. Where it makes a site's atoms differ, the largest is given.", "The remaining notes are on the crystal's structure and ground state.", "The magnetic orders were compared without spin–orbit coupling, which is strong on Rh, and can change which is lowest."], "caution": "Some of these results are doubtful; see the notes after them.", "values": {"sites": {"Rh1": {"Vzz_1e21_V_per_m2": -0.9, "asymmetry": 0.0, "Vzz_axis": "along c"}, "Rh2": {"Vzz_1e21_V_per_m2": 2.24, "asymmetry": 0.0, "Vzz_axis": "along c"}, "Sn": {"Vzz_1e21_V_per_m2": -1.89, "asymmetry": 0.0}}}, "structure": {"cell": {"a": 3.996, "c": 7.579}, "sites": [["Rh", "2a", 0, 0, 0], ["Rh", "4d", 0, 0.5, 0.25], ["Sn", "2b", 0, 0, 0.5]], "relaxed_in": "r²SCAN", "starting_structure": "a calculated one from the Materials Project"}, "ground_state": {"method": "r²SCAN", "program": "dft", "energy_above_hull_meV_per_atom": 21, "magnetic_order": "ferromagnetic"}, "notes_on_the_results": {"notes": ["By Löwdin's projections, Rh1's d orbitals hold 8.27 electrons, and dxy + dx²−y² − (dxz + dyz)/2 − dz² is +0.05, with z along the axis of Vzz; Rh2's d orbitals hold 8.37 electrons, and dxy + dx²−y² − (dxz + dyz)/2 − dz² is −0.06, with z along the axis of Vzz. These counts move charge from anions to cations, so they compare only between sites with like neighbours, and to about 0.03 electron. A positive imbalance makes Vzz more positive, but uneven p orbitals, which aren't counted, often outweigh it.", "At Sn, a coarser mesh of k-points may change the gradient by up to a quarter, or by 0.04 × 10²¹ V/m² where it is small.", "The remaining notes are on the crystal's structure and ground state.", "The crystal lies 21 meV per atom above another structure of this formula, one from our own calculations in space group I4/mmm too but with its atoms arranged differently.", "DFT often gives a metal weak moments that the real one lacks, so this one's may not be real."]}, "run_times": {"this_property": ["r²SCAN single point with electric field gradients, 2 runs (4 atoms, spin-polarised): 30 s (6,615 k-points) and 57 s (16,000 k-points) on 16 vCPUs (AMD EPYC).", "r²SCAN single point (4 atoms, 3,456 k-points, spin-polarised): 35 s on 4 vCPUs (AMD EPYC).", "Together these used 26 vCPU-minutes."]}}